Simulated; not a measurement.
{"formula": "Ba3Y(BO3)3", "space_group": "R-3", "property": "relaxed structure and formation energy", "method": {"name": "r²SCAN", "program": "dft", "known_error": "On oxides and halides in our tests, it missed measured formation enthalpies by 0.07 eV per atom and volumes by 1% on average. Its competing phases and elements may have used any of our builds. Put on one zero, their energies agreed within 0.13 meV per atom in nine of ten, but about one magnetic run in fifty ended in another state."}, "notes": ["A learned potential took the relaxation's first steps, and DFT finished it. No distortion of lower symmetry was looked for, except any that an order of spins or orbitals brings, so the crystal may be unstable against one.", "The hull is built from a list of measured and predicted phases of these elements, in the same method. Most of those were relaxed by a learned potential and then loosely by DFT, which in a few left the potential's cell as it was.", "In our tests the cohesive energies of 22 transition metals missed by 0.4 eV per atom on average, and a compound carries its elements' errors in proportion.", "A label such as Y1 counts that element's sites, in the structure's order.", "The formation energy is relative to bcc Ba, hcp Y (ferromagnetic in r²SCAN, unlike the real metal; the moments lower that metal by about 40 meV per Y atom), α-rhombohedral B and O₂ molecules.", "The gap in r²SCAN is typically 20 to 30% too narrow, by our tests."], "structure": {"cell": {"a": 12.906, "c": 9.58}, "sites": [["Ba", "18f", 0.04, 0.4687, 0.3088], ["Y", "3a", 0, 0, 0], ["Y", "3b", 0, 0, 0.5], ["B", "18f", 0.0573, 0.1936, 0.2357], ["O", "18f", 0.0081, 0.2595, 0.1882], ["O", "18f", 0.0396, 0.8825, 0.1455], ["O", "18f", 0.0524, 0.1662, 0.3766]], "relaxed_in": "r²SCAN", "before_relaxation": {"source": "a calculated one from the Materials Cloud three-dimensional crystals database, as copied in the data set Massive Atomic Diversity", "space_group": "R-3", "cell": {"a": 12.806, "c": 9.548}, "sites": [["Ba", "18f", 0.0403, 0.4694, 0.3086], ["Y", "3a", 0, 0, 0], ["Y", "3b", 0, 0, 0.5], ["B", "18f", 0.0575, 0.1938, 0.2354], ["O", "18f", 0.0081, 0.2605, 0.1872], ["O", "18f", 0.0382, 0.8815, 0.1451], ["O", "18f", 0.053, 0.1667, 0.3773]]}}, "values": {"formation_energy_eV_per_atom": -3.161, "energy_above_hull_meV_per_atom": 6, "cohesive_energy_eV_per_atom": 6.56, "band_gap_eV": 5.41, "gap_is_direct": false, "least_direct_gap_eV": 5.44, "density_g_per_cm3": 4.88, "volume_Å3_per_atom": 14.39, "magnetic_order": "none", "dimensions_of_bonding": 3, "is_polar": false, "nearest_neighbours_Å": {"B–O": 1.37, "Y–O": 2.24, "Ba–O": 2.67}, "neighbours": {"Ba": "9 O at 2.67 to 3.01 Å", "Y1": "6 O at 2.30 Å [YO₆ octahedron]", "Y2": "6 O at 2.24 Å [YO₆ octahedron, angles 85 to 95°]", "B": "3 O (1 at 1.37 and 2 at 1.39 Å)", "O1": "1 B at 1.37 Å and 4 Ba at 2.67 to 3.01 Å", "O2": "1 B at 1.39 Å, 1 Y at 2.30 Å and 2 Ba at 2.68 and 2.89 Å", "O3": "1 B at 1.39 Å, 1 Y at 2.24 Å and 3 Ba (1 at 2.89 and 2 at 2.93 Å)"}, "shortest_distances_of_other_pairs_Å": {"Ba–B": 3.08, "Ba–Y": 3.61, "Ba–Ba": 4.0}, "lowest_mixture_of_other_formulas": [{"formula": "Ba3(BO3)2", "space_group": "C2/c", "share_of_atoms": 0.688, "formation_energy_eV_per_atom": -3.026, "structure_is_from": "our own calculations"}, {"formula": "YBO3", "space_group": "Cmcm", "share_of_atoms": 0.312, "formation_energy_eV_per_atom": -3.377, "structure_is_from": "the Materials Project"}], "energy_above_that_mixture_meV_per_atom": -25}, "measured": ["Measured on Ba3YB3O9 (P63cm): volume 14.03 Å³/atom (diffraction).", "Measured on Ba3YB3O9 (P63cm): volume 14.08 Å³/atom (diffraction)."], "notes_on_the_results": {"notes": ["Through its 9 O, Ba shares faces with 2 Ba and 1 Y, edges with 5 Ba and 3 B, and corners with 4 Ba, 2 Y and 3 B. Through its 6 O, Y1 shares corners with 12 Ba and 6 B. Through its 6 O, Y2 shares faces with 6 Ba, and corners with 6 B. Through its 3 O, B shares edges with 3 Ba, and corners with 3 Ba and 2 Y.", "The crystal lies 6 meV per atom above another structure of this formula, one from the Materials Project in space group P6_3cm. That structure has a formation energy of −3.166 eV per atom and 14.2 Å³ per atom, and is listed with 96 atoms in its primitive cell. On its own mesh of k-points, that structure's gap is 4.6 eV in r²SCAN. The Materials Project or the COD lists a sample in that space group.", "No moments survive from a start with parallel spins.", "The band gap is indirect, from the zone-boundary point k = (0, 1, 0.5) to Γ. The least direct gap lies at Γ. Here k is in the reciprocal axes of the conventional cell."]}, "run_times": {"relaxation_and_ground_state": ["The learned potential PET-MAD, first guess at the structure, which DFT may not use (32 atoms): 11 s on 4 vCPUs (Intel Xeon).", "r²SCAN single point, 2 runs (32 atoms): 7 s (3×3×3 k-mesh, spin-polarised) and 9 s (100 k-points) on 16 vCPUs (AMD EPYC).", "r²SCAN relaxation (32 atoms, 3×3×3 k-mesh, 5 steps): 6 s on 16 vCPUs (AMD EPYC).", "r²SCAN single point with band energies, 2 runs (32 atoms, 3×3×3 k-mesh): 12 s (bands at 26 k-points) and 14 s (bands at 47 k-points) on 16 vCPUs (AMD EPYC).", "Together these used 14 vCPU-minutes."]}}